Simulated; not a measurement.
{"formula": "As2Te3", "space_group": "C2/m", "property": "point defect", "of": {"defect": "Ni on As's site", "site": ["As", "4i", 0.295, 0, 0.8586]}, "method": {"name": "HSE06 supercell at one k-point, with the atoms relaxed from where r²SCAN+rVV10 left them after a search in PBEsol, and corrected for its size, with r²SCAN+rVV10's changes of energy in a larger supercell of 100 atoms", "program": "VASP 6.6.1, with our DFT code for the band gap and the permittivities, and pydefect 0.10.1 for the correction", "known_error": "Twelve levels of V to Ni in five semiconductors, none an oxide or halide, lay 0.2 eV too near the valence band on average and up to 0.75; those tests had no larger supercell and no relaxation in the hybrid."}, "notes": ["The remaining notes are on the crystal's structure and ground state.", "Without spin–orbit coupling, a narrow gap in r²SCAN+rVV10 of a compound of Sb, Te, Hg or Tl can be too wide as well as too narrow.", "With spin–orbit coupling a gap in r²SCAN+rVV10 is usually too narrow, so it needn't be nearer the real one than the gap without."], "caution": "Some of these results are doubtful; see the notes after them.", "structure": {"cell": {"a": 14.624, "b": 4.022, "c": 9.994, "beta": 94.77}, "sites": [["As", "4i", 0.1179, 0, 0.4386], ["As", "4i", 0.295, 0, 0.8586], ["Te", "4i", 0.1284, 0, 0.9681], ["Te", "4i", 0.2787, 0, 0.336], ["Te", "4i", 0.465, 0, 0.712]], "relaxed_in": "r²SCAN+rVV10", "starting_structure": "a measured one from the Crystallography Open Database"}, "values": {"host_band_gap_eV": 0.74, "stable_charges": [1, 0, -1], "transition_levels": [{"charges": "+1/0", "above_valence_band_eV": 0.06, "below_conduction_band_eV": 0.68}, {"charges": "0/-1", "above_valence_band_eV": 0.18, "below_conduction_band_eV": 0.56}], "capture_of_a_carrier": {"charge_before": 0, "captures": "electron", "zero_phonon_line_eV": 0.56, "relaxation_energy_eV": null, "mean_phonon_energy_meV": null, "huang_rhys_factor": null, "classical_barrier_to_nonradiative_capture_eV": null, "emission_peak_if_radiative_eV": null, "emission_width_at_300_K_eV": null}}, "ground_state": {"method": "r²SCAN+rVV10", "program": "our DFT code", "energy_above_hull_meV_per_atom": 0, "magnetic_order": "none"}, "notes_on_the_results": {"notes": ["Charges from +1 to −3 were calculated, in a supercell of 50 atoms whose images lie 10.0 Å apart. There, at one mean-value k-point, away from Γ, VASP relaxed 70 defect structures with PBEsol, and then, with r²SCAN+rVV10, the best at each charge that the defect held. A relaxation stops, often at its first step in the second functional, once it is predicted to gain under 4 meV more in the first or 8 meV in the second, and that gain is counted. One that runs out of steps may have up to 50 meV left. The size correction (after Kumagai and Oba) uses a static permittivity of 21 to 137 by axis. Each of two sites of As had its own search through the charges. The numbers here are for the site As2, on which the defect costs least in r²SCAN+rVV10, to within 0.05 eV, at a charge of 0.", "VASP then relaxed the perfect cell and five of the defect's structures in HSE06, on the same lattice but without dispersion forces. The perfect cell's atoms moved by up to 0.05 Å, which gained 0.12 eV, and the defect's structures were given the same moves beforehand. The valence-band top is the perfect cell's highest level, moved by r²SCAN's step from its k-point to the true top. The gap of 0.74 eV is HSE06's by our DFT code on r²SCAN's structure, less the 0.02 eV by which relaxing narrowed it at the cell's k-point. These values leave out spin–orbit coupling, which narrows the ground state's gap by 0.14 eV.", "With r²SCAN+rVV10, VASP also relaxed the states that are stable or nearly so in a larger supercell, of 100 atoms whose images lie 14.6 Å apart, and corrected them likewise. That changed their energies by +0.12 eV at +1, +0.22 eV at 0, +0.20 eV at −1, +0.50 eV at −2 and +0.88 eV at −3. HSE06 wasn't run in that cell, and its energies at those charges are given the same changes. A still larger cell might move a level by up to as much again, either way.", "As the Fermi level rises through the gap, the defect's charge goes from +1 to 0, then −1. (+1/0) lies 0.06 eV above the valence-band top and 0.68 eV below the conduction-band bottom. (0/−1) lies 0.18 eV above the valence-band top and 0.56 eV below the conduction-band bottom.", "Counting from the valence-band top, the study from r²SCAN+rVV10's energies, in HSE06's gap of 0.76 eV on r²SCAN's structure, has (+1/0) at 0.29 eV; (0/−1) at 0.42 eV.", "At a charge of −1, with two unpaired electrons and 76% of the atoms' spin on one Ni, it has 6 Te at 2.67 to 2.80 Å, where As had 6 Te at 2.73 to 2.97 Å. At a charge of 0, with one unpaired electron and 71% of the atoms' spin on one Ni, it has 6 Te at 2.52 to 3.03 Å, where As had 6 Te at 2.73 to 2.97 Å. At a charge of +1, it has 6 Te at 2.52 to 2.67 Å, where As had 6 Te at 2.73 to 2.97 Å.", "The defect's own relaxation in HSE06 gained 0.03 eV at +1, 0.06 eV at 0, 0.08 eV at −1, 0.19 eV at −2 and 0.05 eV at −3.", "At a charge of 0 the defect can capture an electron from the conduction-band bottom, which frees 0.56 eV. The energy that the atoms then give to phonons is uncertain, since before they move the captured carrier may lie partly in a band, so it isn't given, and nor is what follows from it. Any error in HSE06's gap passes into these energies. Transitions within Ni's own d or f shells weren't calculated. In our one test, HSE06 put the emission of C in GaN 0.6 eV too low.", "At a charge of −1 and −3 at least one starting structure didn't settle, or rearranged the whole cell, and is left out. Where Ni has a partly filled d or f shell, its levels are less sure, since its starting structures and spins are r²SCAN's, and a hybrid too can misplace such a shell.", "The levels on the other site are only for information, and are from r²SCAN+rVV10's energies in the first supercell, counted from HSE06's valence-band top. On As1 it costs 0.58 eV more in mid-gap, and has (+1/0) at 0.16 eV; (0/−1) at 0.32 eV; (−1/−3) at 0.72 eV.", "At a charge of −3 the larger supercell changed the energy by far more than is usual, so the two cells may have relaxed to different structures, and the energies and levels there are less sure. Only the nearest neighbours are listed, so longer bonds may be left out. An element's sites are numbered in the order in which the structure lists them.", "The charge 0 is stable by only 0.06 eV, which is within this method's error, so it may not be stable at all. The level (+1/0) lies so near the valence-band top that the charge +1 may not be stable.", "At least one of VASP's SCFs in the hybrid diverged. Our script discards such an SCF and tries again, with gentler mixing or else by direct minimisation (ALGO = All), which the inputs here may not show. A retry can fail too, or end in an electronic state that isn't the lowest."]}, "run_times": {"this_property": ["Our DFT code, r²SCAN single point, 2 runs (10 atoms): 6 s (40 k-points) and 16 s (120 k-points) on 4 vCPUs.", "Our DFT code, r²SCAN single point with band energies, 2 runs (10 atoms, 96 k-points): 3 s (bands at 26 k-points) and 3 s (bands at 141 k-points) on one H100 GPU.", "Our DFT code, r²SCAN single point with band energies, 2 runs (10 atoms, 96 k-points): 7 s (bands at 86 k-points) and 7 s (bands at 70 k-points) on 16 vCPUs (AMD EPYC).", "Our DFT code, r²SCAN single point with band energies (10 atoms, 81 k-points, bands at 4 k-points): 10 s on 4 vCPUs (Intel Xeon 6975P-C).", "Our DFT code, HSE06 single point with band energies (10 atoms, 60 k-points, bands at 12 k-points): 4.5 min on 16 vCPUs (AMD EPYC).", "Our DFT code, r²SCAN DFPT Γ-point phonons, permittivity and Born charges with their ground state (10 atoms, 120 k-points, 1,120-point k-mesh for the density and further k-points of its own for the field's response): 12 s on one H100 GPU.", "pydefect, finite-size charge corrections, 84 runs: 2 to 5 s each on 4 vCPUs, summing to 3.9 min.", "Its runs, timed or not, include those on the perfect crystal, and the semilocal search for the defect's structures."]}}